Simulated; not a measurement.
{"material": "Rh(001) on HfO₂(110) (polar orthorhombic hafnia structure)", "family": "metal films on oxides and halides", "design": {"metal": "Rh(001)", "substrate": "o-HfO2(110)"}, "interface": "Rh(001) on HfO₂(110) (polar orthorhombic hafnia structure)", "metal_structure": "fcc", "model": "A clean film on a clean face, at 0 K. It is strained to a common cell with at least six of its atoms to a layer, and never to a smaller one or a multiple of that, even where the two lattices match, so it usually meets the face at many different sites. The work of adhesion is the work to part them, or twice the metal's surface energy if that is less. The contact angle follows from it by the Young–Dupré equation.", "method": "r²SCAN+rVV10 with PAW at 450 eV, in the DFT code. The learned potential PET-MAD searched for the face's reconstruction and the film's placing, and DFT relaxed the lowest that it found, with the ceramic's lower half held and the film's outer layers rigid. There is no dipole correction. Each material's crystal and surface energy, and an insulator's band edges, were calculated once beforehand, and aren't among this design's timed runs.", "check_against_measurements": {"summary": "The work of adhesion was compared with published wetting, mostly read at second hand (Harding 1970, Ogino 1973, Li 1992, Gladkikh 2015, and others). Nearly all is of liquid drops, whose works were divided by 0.78, the median ratio of the liquids' measured tensions to the calculated surface energies. On 46 pairs, changes were 0.73 J/m² off, against 0.84 for predicting none, but changes of substrate alone were no better than predicting none, and Fe, Co and Ni on silica came out about 1 J/m² too low. So the least change is supported only for a change of metal. A single contact angle, fitted to all pairs, does better, at 0.60. Pairs that reacted in the laboratory were left out, though some are allowed here, such as Ti on MgO. The angle was not scored, and the height and the barrier are unchecked. Three pairs that were found later, on Y₂O₃ and BaTiO₃, were missed by 0.4 to 0.6 J/m², and leave those figures nearly as they are. Only 16 of the listed crystals were compared, so the rest are unchecked, as are films of Sb, Bi and compounds.", "properties": {"work of adhesion": {"bar": "missed, with an error in a change of 0.73 J/m² where at most 0.45 was allowed, and 73% of signs right where 80% were needed", "least_change_taken_as_resolved": "0.8 J/m²"}}, "failed": {"a work of adhesion's change between two substrates": "an error in a change of 0.68 J/m², against a bar of 0.45 and 0.60 for predicting no change"}}, "work_of_adhesion_J_per_m2": 1.83, "work_to_part_J_per_m2": 1.83, "work_to_part_before_sides_relax_J_per_m2": 2.54, "work_to_part_by_PET_MAD_J_per_m2": 1.28, "given_back_as_sides_relax_J_per_m2": {"film": 0.31, "ceramic": 0.41}, "contact_angle_degrees": 114, "metal_surface_energy_J_per_m2": 3.08, "ceramic_surface_energy_mean_of_both_faces_J_per_m2": 2.02, "first_layer_above_highest_ceramic_atom_angstrom": 2.01, "first_layer_to_nearest_ceramic_atom": {"Rh–O": {"least_angstrom": 2.02, "mean_angstrom": 2.5, "film_atoms": 16, "film_atoms_near_the_least": 9, "near_means_within_angstrom": 0.35}, "Rh–Hf": {"least_angstrom": 2.7, "mean_angstrom": 3.01, "film_atoms": 16, "film_atoms_near_the_least": 12, "near_means_within_angstrom": 0.35}}, "in_the_top_angstrom_of_a_cell_of_the_bare_face": "4 O and 2 Hf", "area_angstrom2": 109.7, "film_principal_strains": [-0.0012, -0.0433], "angle_as_laid_between_film_shortest_in_plane_bond_and_face_shortest_repeat_degrees": 43.8, "k_mesh": [4, 2, 1], "electron_barrier_with_HSE06_edges_eV": 3.14, "ceramic_HSE06_gap_on_its_mesh_eV": 6.14, "barrier_range_over_the_middle_atoms_eV": 0.47, "barrier_definition": "The bulk's HSE06 conduction edge, lined up on the electrostatic potential at the slab's middle atoms, less the slab's r²SCAN+rVV10 Fermi level. The range is the span of those atoms' line-ups. That span is between single sites of a thin, relaxed slab, and isn't the mean's error. In 173 test designs the innermost atoms alone moved the mean by at most about 0.25 eV.", "bulk_HSE06_and_r2SCAN_edges_seconds_on_16_CPUs": 103, "crystals": ["HfO₂ is indexed in Pca21, with a = 5.230 Å, b = 5.018 Å, c = 5.045 Å, as DFT relaxed it. It started from the Materials Project's entry mp-685097, which PET-MAD relaxed first."], "structure_relaxed_by_PET_MAD": {"cell_angstrom": [[-7.248, 0.0, 0.0], [0.0, -15.135, 0.0], [0.0, 0.0, 28.37]], "elements": ["O", "O", "O", "O", "O", "O", "O", "O", "O", "Hf", "Hf", "Hf", "Hf", "Hf", "Hf", "O", "O", "O", "O", "O", "O", "Hf", "Hf", "Hf", "Hf", "Hf", "Hf", "O", "O", "O", "O", "O", "O", "O", "O", "O", "O", "O", "O", "O", "O", "O", "O", "O", "O", "Hf", "Hf", "Hf", "Hf", "Hf", "Hf", "O", "O", "O", "O", "O", "O", "Hf", "Hf", "Hf", "Hf", "Hf", "Hf", "O", "O", "O", "O", "O", "O", "O", "O", "O", "O", "O", "O", "O", "O", "O", "O", "O", "O", "Hf", "Hf", "Hf", "Hf", "Hf", "Hf", "O", "O", "O", "O", "O", "O", "Hf", "Hf", "Hf", "Hf", "Hf", "Hf", "O", "O", "O", "O", "O", "O", "O", "O", "O", "Rh", "Rh", "Rh", "Rh", "Rh", "Rh", "Rh", "Rh", "Rh", "Rh", "Rh", "Rh", "Rh", "Rh", "Rh", "Rh", "Rh", "Rh", "Rh", "Rh", "Rh", "Rh", "Rh", "Rh", "Rh", "Rh", "Rh", "Rh", "Rh", "Rh", "Rh", "Rh", "Rh", "Rh", "Rh", "Rh", "Rh", "Rh", "Rh", "Rh", "Rh", "Rh", "Rh", "Rh", "Rh", "Rh", "Rh", "Rh", "Rh", "Rh", "Rh", "Rh", "Rh", "Rh", "Rh", "Rh", "Rh", "Rh", "Rh", "Rh", "Rh", "Rh", "Rh", "Rh"], "positions_angstrom": [[-2.454, -8.888, 5.5], [-2.454, -3.844, 5.5], [-2.454, -13.933, 5.5], [-6.848, -6.695, 5.515], [-6.848, -1.65, 5.515], [-6.848, -11.74, 5.515], [-2.361, -6.276, 5.672], [-2.361, -1.231, 5.672], [-2.361, -11.321, 5.672], [-4.039, -10.083, 5.947], [-4.039, -5.038, 5.947], [-4.039, -15.128, 5.947], [-0.706, -10.163, 5.973], [-0.706, -5.118, 5.973], [-0.706, -0.073, 5.973], [-5.944, -9.263, 6.04], [-5.944, -4.218, 6.04], [-5.944, -14.308, 6.04], [-4.441, -6.856, 6.796], [-4.441, -1.812, 6.796], [-4.441, -11.901, 6.796], [-2.484, -7.581, 7.228], [-2.484, -2.536, 7.228], [-2.484, -12.626, 7.228], [-6.286, -7.548, 7.247], [-6.286, -2.503, 7.247], [-6.286, -12.592, 7.247], [-0.796, -8.823, 7.596], [-0.796, -3.778, 7.596], [-0.796, -13.868, 7.596], [-3.631, -9.372, 7.706], [-3.631, -4.327, 7.706], [-3.631, -14.417, 7.706], [-0.757, -6.28, 7.702], [-0.757, -1.235, 7.702], [-0.757, -11.325, 7.702], [-5.897, -8.834, 9.059], [-5.897, -3.79, 9.059], [-5.897, -13.879, 9.059], [-3.083, -6.873, 9.101], [-3.083, -1.828, 9.101], [-3.083, -11.918, 9.101], [-5.81, -6.303, 9.154], [-5.81, -1.258, 9.154], [-5.81, -11.348, 9.154], [-0.362, -10.074, 9.394], [-0.362, -5.029, 9.394], [-0.362, -15.119, 9.394], [-4.152, -10.111, 9.566], [-4.152, -5.066, 9.566], [-4.152, -0.022, 9.566], [-2.184, -9.397, 9.977], [-2.184, -4.352, 9.977], [-2.184, -14.442, 9.977], [-0.682, -6.86, 10.424], [-0.679, -1.808, 10.439], [-0.677, -11.915, 10.431], [-5.982, -7.581, 10.832], [-5.982, -2.529, 10.853], [-5.985, -12.622, 10.856], [-2.491, -7.573, 11.003], [-2.488, -2.526, 11.004], [-2.502, -12.616, 10.999], [-4.319, -8.838, 11.24], [-4.327, -3.79, 11.232], [-4.314, -13.882, 11.247], [-7.058, -9.374, 11.293], [-7.063, -4.312, 11.293], [-7.027, -14.432, 11.312], [-4.211, -6.324, 11.31], [-4.188, -1.268, 11.344], [-4.235, -11.366, 11.321], [-2.16, -8.819, 12.73], [-2.194, -3.772, 12.722], [-2.132, -13.867, 12.716], [-6.515, -6.843, 12.688], [-6.481, -1.8, 12.735], [-6.538, -11.898, 12.751], [-2.051, -6.314, 12.8], [-2.02, -1.268, 12.828], [-2.067, -11.354, 12.761], [-3.843, -10.104, 13.028], [-3.862, -5.075, 13.017], [-3.812, -15.152, 13.059], [-0.402, -10.103, 13.121], [-0.395, -5.066, 13.116], [-0.322, -0.024, 13.149], [-5.669, -9.441, 13.631], [-5.672, -4.368, 13.629], [-5.59, -14.422, 13.7], [-4.168, -6.866, 14.118], [-4.167, -1.789, 14.224], [-4.139, -11.912, 14.154], [-2.236, -7.6, 14.532], [-2.22, -2.571, 14.509], [-2.198, -12.658, 14.483], [-6.038, -7.613, 14.511], [-6.02, -2.601, 14.6], [-6.025, -12.589, 14.594], [-0.53, -8.812, 14.742], [-0.58, -3.779, 14.73], [-0.467, -13.83, 14.747], [-3.236, -9.389, 14.9], [-3.235, -4.415, 14.891], [-3.045, -14.511, 14.943], [-0.424, -6.327, 14.874], [-0.404, -1.321, 14.91], [-0.576, -11.366, 14.906], [-10.836, -17.319, 16.982], [-9.683, -15.054, 16.868], [-10.782, -20.128, 16.821], [-8.412, -18.897, 16.926], [-7.328, -16.424, 16.954], [-12.361, -15.017, 17.057], [-10.807, -24.845, 16.882], [-9.355, -22.508, 17.222], [-7.118, -21.166, 16.876], [-12.972, -18.736, 17.175], [-10.832, -27.823, 17.03], [-8.483, -26.334, 16.906], [-7.152, -24.008, 16.911], [-12.108, -22.51, 17.018], [-7.375, -28.809, 16.898], [-12.982, -26.389, 17.127], [-12.754, -16.828, 18.993], [-10.903, -14.931, 19.13], [-12.725, -20.69, 18.907], [-10.939, -18.748, 19.078], [-9.118, -16.832, 18.91], [-7.313, -14.966, 19.107], [-12.704, -24.361, 18.894], [-10.887, -22.518, 19.213], [-9.103, -20.567, 18.954], [-7.298, -18.728, 19.175], [-12.771, -28.232, 18.966], [-10.956, -26.3, 19.042], [-9.113, -24.491, 18.938], [-7.318, -22.538, 19.069], [-9.077, -28.163, 18.949], [-7.272, -26.289, 19.157], [-10.916, -16.847, 20.976], [-9.104, -14.955, 20.976], [-10.916, -20.631, 20.976], [-9.104, -18.739, 20.976], [-7.292, -16.847, 20.976], [-12.729, -14.955, 20.976], [-10.916, -24.414, 20.976], [-9.104, -22.522, 20.976], [-7.292, -20.631, 20.976], [-12.729, -18.739, 20.976], [-10.916, -28.198, 20.976], [-9.104, -26.306, 20.976], [-7.292, -24.414, 20.976], [-12.729, -22.522, 20.976], [-7.292, -28.198, 20.976], [-12.729, -26.306, 20.976], [-12.728, -16.847, 22.87], [-10.916, -14.955, 22.87], [-12.728, -20.631, 22.87], [-10.916, -18.739, 22.87], [-9.104, -16.847, 22.87], [-7.292, -14.955, 22.87], [-12.728, -24.414, 22.87], [-10.916, -22.522, 22.87], [-9.104, -20.631, 22.87], [-7.292, -18.739, 22.87], [-12.728, -28.198, 22.87], [-10.916, -26.306, 22.87], [-9.104, -24.414, 22.87], [-7.292, -22.522, 22.87], [-9.104, -28.198, 22.87], [-7.292, -26.306, 22.87]]}, "structure_relaxed_by_DFT": {"cell_angstrom": [[-7.248, 0.0, 0.0], [0.0, -15.135, 0.0], [0.0, 0.0, 28.37]], "elements": ["O", "O", "O", "O", "O", "O", "O", "O", "O", "Hf", "Hf", "Hf", "Hf", "Hf", "Hf", "O", "O", "O", "O", "O", "O", "Hf", "Hf", "Hf", "Hf", "Hf", "Hf", "O", "O", "O", "O", "O", "O", "O", "O", "O", "O", "O", "O", "O", "O", "O", "O", "O", "O", "Hf", "Hf", "Hf", "Hf", "Hf", "Hf", "O", "O", "O", "O", "O", "O", "Hf", "Hf", "Hf", "Hf", "Hf", "Hf", "O", "O", "O", "O", "O", "O", "O", "O", "O", "O", "O", "O", "O", "O", "O", "O", "O", "O", "Hf", "Hf", "Hf", "Hf", "Hf", "Hf", "O", "O", "O", "O", "O", "O", "Hf", "Hf", "Hf", "Hf", "Hf", "Hf", "O", "O", "O", "O", "O", "O", "O", "O", "O", "Rh", "Rh", "Rh", "Rh", "Rh", "Rh", "Rh", "Rh", "Rh", "Rh", "Rh", "Rh", "Rh", "Rh", "Rh", "Rh", "Rh", "Rh", "Rh", "Rh", "Rh", "Rh", "Rh", "Rh", "Rh", "Rh", "Rh", "Rh", "Rh", "Rh", "Rh", "Rh", "Rh", "Rh", "Rh", "Rh", "Rh", "Rh", "Rh", "Rh", "Rh", "Rh", "Rh", "Rh", "Rh", "Rh", "Rh", "Rh", "Rh", "Rh", "Rh", "Rh", "Rh", "Rh", "Rh", "Rh", "Rh", "Rh", "Rh", "Rh", "Rh", "Rh", "Rh", "Rh"], "positions_angstrom": [[-2.454, -8.888, 5.5], [-2.454, -3.844, 5.5], [-2.454, -13.933, 5.5], [-6.848, -6.695, 5.515], [-6.848, -1.65, 5.515], [-6.848, -11.74, 5.515], [-2.361, -6.276, 5.672], [-2.361, -1.231, 5.672], [-2.361, -11.321, 5.672], [-4.039, -10.083, 5.947], [-4.039, -5.038, 5.947], [-4.039, -15.128, 5.947], [-0.706, -10.163, 5.973], [-0.706, -5.118, 5.973], [-0.706, -0.073, 5.973], [-5.944, -9.263, 6.04], [-5.944, -4.218, 6.04], [-5.944, -14.308, 6.04], [-4.441, -6.856, 6.796], [-4.441, -1.812, 6.796], [-4.441, -11.901, 6.796], [-2.484, -7.581, 7.228], [-2.484, -2.536, 7.228], [-2.484, -12.626, 7.228], [-6.286, -7.548, 7.247], [-6.286, -2.503, 7.247], [-6.286, -12.592, 7.247], [-0.796, -8.823, 7.596], [-0.796, -3.778, 7.596], [-0.796, -13.868, 7.596], [-3.631, -9.372, 7.706], [-3.631, -4.327, 7.706], [-3.631, -14.417, 7.706], [-0.757, -6.28, 7.702], [-0.757, -1.235, 7.702], [-0.757, -11.325, 7.702], [-5.897, -8.834, 9.059], [-5.897, -3.79, 9.059], [-5.897, -13.879, 9.059], [-3.083, -6.873, 9.101], [-3.083, -1.828, 9.101], [-3.083, -11.918, 9.101], [-5.81, -6.303, 9.154], [-5.81, -1.258, 9.154], [-5.81, -11.348, 9.154], [-0.362, -10.074, 9.394], [-0.362, -5.029, 9.394], [-0.362, -15.119, 9.394], [-4.152, -10.111, 9.566], [-4.152, -5.066, 9.566], [-4.152, -0.022, 9.566], [-2.184, -9.397, 9.977], [-2.184, -4.352, 9.977], [-2.184, -14.442, 9.977], [-0.681, -6.876, 10.398], [-0.678, -1.822, 10.418], [-0.677, -11.932, 10.408], [-5.981, -7.582, 10.829], [-5.981, -2.525, 10.852], [-5.987, -12.618, 10.86], [-2.488, -7.57, 11.0], [-2.485, -2.519, 11.006], [-2.499, -12.614, 11.002], [-4.319, -8.837, 11.232], [-4.331, -3.789, 11.221], [-4.32, -13.883, 11.242], [-7.038, -9.394, 11.277], [-7.048, -4.323, 11.277], [-7.015, -14.448, 11.302], [-4.217, -6.327, 11.298], [-4.19, -1.268, 11.338], [-4.234, -11.366, 11.308], [-2.144, -8.828, 12.703], [-2.192, -3.78, 12.688], [-2.134, -13.876, 12.697], [-6.53, -6.861, 12.667], [-6.484, -1.81, 12.72], [-6.542, -11.914, 12.737], [-2.042, -6.324, 12.762], [-2.012, -1.272, 12.81], [-2.052, -11.36, 12.737], [-3.844, -10.109, 13.009], [-3.863, -5.082, 12.993], [-3.817, -15.154, 13.046], [-0.395, -10.11, 13.111], [-0.401, -5.075, 13.088], [-0.324, -0.027, 13.141], [-5.663, -9.457, 13.623], [-5.665, -4.392, 13.616], [-5.589, -14.442, 13.712], [-4.162, -6.906, 14.054], [-4.159, -1.818, 14.182], [-4.138, -11.941, 14.075], [-2.235, -7.602, 14.506], [-2.216, -2.581, 14.492], [-2.207, -12.643, 14.469], [-6.028, -7.62, 14.498], [-6.01, -2.626, 14.582], [-6.011, -12.592, 14.595], [-0.53, -8.816, 14.725], [-0.574, -3.789, 14.68], [-0.48, -13.824, 14.717], [-3.209, -9.411, 14.858], [-3.19, -4.468, 14.844], [-3.048, -14.5, 14.919], [-0.427, -6.331, 14.835], [-0.407, -1.336, 14.89], [-0.567, -11.364, 14.877], [-10.809, -17.345, 16.919], [-9.646, -15.107, 16.796], [-10.738, -20.116, 16.788], [-8.372, -18.936, 16.852], [-7.293, -16.457, 16.92], [-12.348, -15.019, 17.025], [-10.789, -24.808, 16.837], [-9.298, -22.483, 17.19], [-7.072, -21.18, 16.799], [-12.935, -18.748, 17.142], [-10.827, -27.911, 17.015], [-8.482, -26.338, 16.873], [-7.141, -24.002, 16.836], [-12.074, -22.504, 16.994], [-7.389, -28.825, 16.838], [-12.928, -26.369, 17.103], [-12.742, -16.822, 18.964], [-10.888, -14.899, 19.07], [-12.716, -20.684, 18.892], [-10.933, -18.732, 19.042], [-9.12, -16.813, 18.9], [-7.286, -14.948, 19.058], [-12.688, -24.349, 18.862], [-10.862, -22.502, 19.163], [-9.097, -20.539, 18.926], [-7.289, -18.698, 19.113], [-12.774, -28.212, 18.937], [-10.932, -26.304, 18.984], [-9.1, -24.476, 18.912], [-7.303, -22.526, 19.008], [-9.048, -28.134, 18.949], [-7.254, -26.278, 19.108], [-10.904, -16.828, 20.926], [-9.092, -14.937, 20.926], [-10.904, -20.612, 20.926], [-9.092, -18.72, 20.926], [-7.28, -16.828, 20.926], [-12.716, -14.937, 20.926], [-10.904, -24.396, 20.926], [-9.092, -22.504, 20.926], [-7.28, -20.612, 20.926], [-12.716, -18.72, 20.926], [-10.904, -28.179, 20.926], [-9.092, -26.288, 20.926], [-7.28, -24.396, 20.926], [-12.716, -22.504, 20.926], [-7.28, -28.179, 20.926], [-12.716, -26.288, 20.926], [-12.716, -16.828, 22.82], [-10.904, -14.937, 22.82], [-12.716, -20.612, 22.82], [-10.904, -18.72, 22.82], [-9.092, -16.828, 22.82], [-7.28, -14.937, 22.82], [-12.716, -24.396, 22.82], [-10.904, -22.504, 22.82], [-9.092, -20.612, 22.82], [-7.28, -18.72, 22.82], [-12.716, -28.179, 22.82], [-10.904, -26.288, 22.82], [-9.092, -24.396, 22.82], [-7.28, -22.504, 22.82], [-9.092, -28.179, 22.82], [-7.28, -26.288, 22.82]]}, "run_times": ["search of a film's placings with PET-MAD (172 atoms): 225 s on 16 vCPUs (AMD EPYC).", "r²SCAN+rVV10 relaxation of a slab, 6 runs (64 to 172 atoms): 132 to 1,215 s each on 16 vCPUs (AMD EPYC, Intel Xeon).", "r²SCAN+rVV10 levels of a slab (172 atoms): 279 s on 16 vCPUs (Intel Xeon)."]}